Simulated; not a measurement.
{"subject": "Diffusion of Ca along the Σ11 (113)[1-10] symmetric tilt boundary of Cu (fcc)", "series": ["Solutes and the host's own atoms diffusing along the Σ11 (113)[1-10] symmetric tilt boundary of Cu (fcc), in which the moving element changes", "Diffusion of Ca along grain boundaries of Cu (fcc), in which the boundary changes", "Diffusion of Ca along the Σ11 (113)[1-10] symmetric tilt boundary of metals, in which the host changes"], "method": "Plane-wave PAW r²SCAN, at a cutoff of 450 eV, with no spin–orbit coupling, zero-point energy, tunnelling or entropy. The periodic cell has 176 sites and one defect, 9.8 Å from its images. Its size is fixed, as are the atoms at its second boundary, 12.0 Å away. The perfect crystal's cell has 108 sites, and meshes that are about as dense. A learned potential proposed the defect's forms and the hops between them, some of several atoms at once, within about 4.5 Å of the boundary. An optimiser of ours then relaxed on r²SCAN's forces the forms that might be lowest, and the forms and saddles of the lowest routes, aiming at 0.03 eV/Å, on 4 k-points and with a Gaussian smearing of 0.25 eV. Those runs had no spin. It passed by those of the host's hops that the potential, corrected by the case's DFT results, put about 0.3 eV or more under their route's top. Hops in which atoms pass from site to site in a ring round the cell were left out. Each relaxed hop was traced from end to end, in steps that move no atom by more than about 1 Å, so a short one may have no points but its ends and its top. No frequencies were calculated. Each energy is a single point on 30 k-points, with a search for lower electronic states, extrapolated from a smearing of 0.15 eV. There the program solves a few k-points and interpolates to the rest, and the search's trials take a coarser mesh. The other methods are such single points on r²SCAN's deciding structures, on 30 k-points, scaled to their own volume of Cu: PBEsol (360 eV, lengths × 0.9964) and RPBE (360 eV, lengths × 1.0269). Lengths, charges and moments are r²SCAN's. A route is a chain of hops that carries Ca on without end, at least partly along the named direction, and its migration barrier is its highest point over that defect's lowest form. A guest and its vacancy or extra atom travel together, within about half the cell's width, so routes on which they part are left out. Each activation energy counts from the lowest state in its own cell, so where the boundary binds the mover it can have a higher one than the crystal and still carry more. An activation energy adds the cost of forming that defect from the lowest state of Ca in the same cell, with the host's atoms taken from or given to the perfect crystal.", "known_errors": "In random cases without a gap, a second search, twice as hard and on another potential, changed the easiest direction's value by 0.03 eV on average (2% of the mean value), and by over 0.1 eV in 4 of 32, and the other direction's by 0.02 eV on average (1% of the mean value), and by over 0.1 eV in 3 of 32. In tests, mostly of metals' grain boundaries, a new search in a cell of about twice the area changed the easiest direction's value by 0.15 eV on average (8% of the mean value), and by over 0.1 eV in 7 of 12, and the other direction's by 0.13 eV on average (6% of the mean value), and by over 0.1 eV in 3 of 11. One ordered boundary or interface at 0 K isn't a real one, which is more disordered and has many routes.", "lab_check": "This sort missed its lab check, of activation energies in metals. Differences between guests in one metal were off by 0.41 eV, or 148% of their measured size. Differences between metals' self-diffusion were off by 0.50 eV, or 54% of their measured size. Most guests' measurements are of the triple product, which includes segregation, and were compared with the route's top over the guest in the perfect crystal. The median of three of our higher-energy boundaries stood for a polycrystal. Each was taken in its easiest direction, though a real polycrystal needs the harder ones too.", "clean_boundary": {"method": "r²SCAN", "crystal": "fcc", "sigma": 11, "disorientation_deg": 50.48, "energy_J_m2": 0.348, "excess_volume_A": 0.14, "work_of_separation_J_m2": 3.36, "roomiest_hole_radius_A": 1.92, "roomiest_hole_radius_in_the_bulk_A": 1.79, "repeat_in_coincidence_cells": 1, "found_by": "A search of 2,376 trials on interatomic potentials, ranked by the learned PET-MAD, varied the grains' slide, the boundary's number of atoms and its repeat, at the crystal's composition. r²SCAN relaxed the lowest candidates, and this is the lowest of those that ended soundly, or the simplest that ties with it."}, "in_the_perfect_crystal": [{"defect": "Ca on a site", "searched": {"PET-MAD": {"starts": 5, "forms": 1}, "r²SCAN": {"forms": 1}}, "forms": [{"form": "A", "Ca": {"neighbours_A": {"Cu": [2.67, 2.67, 2.67, 2.67, 2.67, 2.67, 2.67, 2.67, 2.67, 2.67, 2.67, 2.67]}, "next_atom_beyond_those_A": 3.55, "Voronoi_volume_A3": 13.4, "from_the_nearest_Cu_site_A": 0.0, "Bader_charge_e": 1.2}, "over_the_lowest_form_eV": {"r²SCAN": 0.0}}], "lowest_form_over_the_lowest_state_of_Ca_here_eV": {"r²SCAN": 0.0, "PBEsol": 0.0, "RPBE": 0.0}}, {"defect": "Ca in place of Cu, with one Cu vacancy", "searched": {"PET-MAD": {"starts": 20, "forms": 6, "paths": 11}, "r²SCAN": {"forms": 2, "paths": 1}}, "forms": [{"form": "A", "Ca": {"neighbours_A": {"Cu": [2.53, 2.53, 2.53, 2.53, 2.85, 2.85, 2.86, 2.87]}, "next_atom_beyond_those_A": 3.28, "Voronoi_volume_A3": 16.3, "from_the_nearest_Cu_site_A": 1.24, "Bader_charge_e": 1.28}, "emptiest_Cu_site_before_it_was_emptied": {"neighbours_A": {"Cu": [2.53, 2.53, 2.53, 2.53, 2.53, 2.53, 2.53, 2.53, 2.53, 2.53, 2.53, 2.53]}, "next_atom_beyond_those_A": 3.58, "Voronoi_volume_A3": 11.4}, "nearest_atom_to_that_site_now_A": 1.29, "Ca_to_that_A": 1.29, "over_the_lowest_form_eV": {"r²SCAN": 0.0}}, {"form": "B", "Ca": {"neighbours_A": {"Cu": [2.66, 2.66, 2.66, 2.67, 2.67, 2.67, 2.67, 2.68, 2.68, 2.68, 2.68, 2.68]}, "next_atom_beyond_those_A": 3.53, "Voronoi_volume_A3": 13.5, "from_the_nearest_Cu_site_A": 0.03, "Bader_charge_e": 1.2}, "emptiest_Cu_site_before_it_was_emptied": {"neighbours_A": {"Cu": [2.53, 2.53, 2.53, 2.53, 2.53, 2.53, 2.53, 2.53, 2.53, 2.53, 2.53, 2.53]}, "next_atom_beyond_those_A": 3.58, "Voronoi_volume_A3": 11.4}, "nearest_atom_to_that_site_now_A": 2.38, "Ca_to_that_A": 4.35, "over_the_lowest_form_eV": {"r²SCAN": 0.7}}], "lowest_form_over_the_lowest_state_of_Ca_here_eV": {"r²SCAN": 0.42, "PBEsol": 0.54, "RPBE": 0.36}, "main_hops": [{"hop": 1, "between_forms": ["A", "B"], "atoms_that_move_A": [["Cu", 2.35], ["Ca", 1.22]], "Ca_at_the_top": {"neighbours_A": {"Cu": [2.6, 2.61, 2.61, 2.64, 2.68, 2.69, 2.77, 2.78, 2.78, 2.79, 2.86, 2.87]}, "next_atom_beyond_those_A": 3.29, "Voronoi_volume_A3": 14.2, "Bader_charge_e": 1.23}, "top_over_its_two_ends_eV": {"r²SCAN": [0.94, 0.23]}, "top_over_the_lowest_form_eV": {"r²SCAN": 0.94}}], "lowest_route_in_any_direction": {"hops_in_a_repeat": 4, "repeat_A": 2.53, "highest_hop": 1, "migration_barrier_eV": {"r²SCAN": 0.94, "PBEsol": 0.93, "RPBE": 0.79}}}, {"defect": "Ca as an interstitial, or on a site beside an interstitial Cu atom", "not_calculated": "The learned potential put this defect's forms, and any routes that it found, over 1 eV above another's."}], "at_the_boundary": [{"defect": "Ca on a site", "searched": {"PET-MAD": {"starts": 21, "forms": 5}, "r²SCAN": {"forms": 2}}, "forms": [{"form": "A", "Ca": {"height_A": 0.0, "neighbours_A": {"Cu": [2.65, 2.65, 2.67, 2.67, 2.7, 2.7, 2.71, 2.71, 2.8, 2.8, 2.8, 2.8]}, "next_atom_beyond_those_A": 3.46, "Voronoi_volume_A3": 14.4, "from_the_nearest_Cu_site_A": 0.14, "Bader_charge_e": 1.23}, "over_the_lowest_form_eV": {"r²SCAN": 0.0}}, {"form": "B", "Ca": {"height_A": 0.97, "neighbours_A": {"Cu": [2.5, 2.67, 2.69, 2.69, 2.69, 2.7, 2.75, 2.75, 2.75, 2.78, 2.78]}, "next_atom_beyond_those_A": 3.29, "Voronoi_volume_A3": 14.5, "from_the_nearest_Cu_site_A": 0.24, "Bader_charge_e": 1.24}, "over_the_lowest_form_eV": {"r²SCAN": 0.06}}], "lowest_form_over_the_lowest_state_of_Ca_here_eV": {"r²SCAN": 0.75, "PBEsol": 0.65, "RPBE": 0.67}}, {"defect": "Ca in place of Cu, with one Cu vacancy", "searched": {"PET-MAD": {"starts": 142, "forms": 89, "paths": 179}, "r²SCAN": {"forms": 12, "paths": 11, "further_tops_looked_at": 4}}, "forms": [{"form": "A", "Ca": {"height_A": 0.0, "neighbours_A": {"Cu": [2.58, 2.7, 2.7, 2.87, 2.87, 2.87, 2.87, 3.09, 3.09, 3.1, 3.1, 3.19, 3.19, 3.29, 3.29]}, "next_atom_beyond_those_A": 3.51, "Voronoi_volume_A3": 17.2, "from_the_nearest_Cu_site_A": 1.2, "Bader_charge_e": 1.34}, "emptiest_Cu_site_before_it_was_emptied": {"height_A": 1.19, "neighbours_A": {"Cu": [2.39, 2.49, 2.51, 2.51, 2.51, 2.51, 2.53, 2.53, 2.57, 2.59, 2.59]}, "next_atom_beyond_those_A": 3.48, "Voronoi_volume_A3": 11.8}, "nearest_atom_to_that_site_now_A": 1.2, "Ca_to_that_A": 1.2, "over_the_lowest_form_eV": {"r²SCAN": 0.0}}, {"form": "B", "Ca": {"height_A": 1.58, "neighbours_A": {"Cu": [2.5, 2.67, 2.67, 2.83, 2.84, 2.92, 2.93, 3.11, 3.11, 3.15, 3.16, 3.23, 3.26, 3.26, 3.26, 3.27, 3.32]}, "next_atom_beyond_those_A": 3.72, "Voronoi_volume_A3": 17.1, "from_the_nearest_Cu_site_A": 1.25, "Bader_charge_e": 1.33}, "emptiest_Cu_site_before_it_was_emptied": {"height_A": 1.19, "neighbours_A": {"Cu": [2.39, 2.49, 2.51, 2.51, 2.51, 2.51, 2.53, 2.53, 2.57, 2.59, 2.59]}, "next_atom_beyond_those_A": 3.48, "Voronoi_volume_A3": 11.8}, "nearest_atom_to_that_site_now_A": 1.43, "Ca_to_that_A": 1.55, "host_atoms_well_off_their_sites": 3, "over_the_lowest_form_eV": {"r²SCAN": 0.9}}, {"form": "C", "Ca": {"height_A": 1.09, "neighbours_A": {"Cu": [2.53, 2.57, 2.61, 2.69, 2.73, 2.86, 2.87, 2.9, 2.91]}, "next_atom_beyond_those_A": 3.26, "Voronoi_volume_A3": 16.6, "from_the_nearest_Cu_site_A": 1.18, "Bader_charge_e": 1.28}, "emptiest_Cu_site_before_it_was_emptied": {"height_A": 1.19, "neighbours_A": {"Cu": [2.39, 2.49, 2.51, 2.51, 2.51, 2.51, 2.53, 2.53, 2.57, 2.59, 2.59]}, "next_atom_beyond_those_A": 3.48, "Voronoi_volume_A3": 11.8}, "nearest_atom_to_that_site_now_A": 1.36, "Ca_to_that_A": 1.36, "over_the_lowest_form_eV": {"r²SCAN": 1.11}}, {"form": "D", "Ca": {"height_A": 0.03, "neighbours_A": {"Cu": [2.64, 2.66, 2.68, 2.68, 2.68, 2.71, 2.71, 2.72, 2.81, 2.81, 2.82, 2.82]}, "next_atom_beyond_those_A": 3.39, "Voronoi_volume_A3": 14.4, "from_the_nearest_Cu_site_A": 0.17, "Bader_charge_e": 1.24}, "emptiest_Cu_site_before_it_was_emptied": {"height_A": 3.33, "neighbours_A": {"Cu": [2.51, 2.51, 2.51, 2.52, 2.52, 2.52, 2.52, 2.53, 2.53, 2.54, 2.54, 2.55]}, "next_atom_beyond_those_A": 3.55, "Voronoi_volume_A3": 11.4}, "nearest_atom_to_that_site_now_A": 2.21, "Ca_to_that_A": 4.31, "over_the_lowest_form_eV": {"r²SCAN": 1.83}}, {"form": "E", "Ca": {"height_A": 0.02, "neighbours_A": {"Cu": [2.65, 2.66, 2.67, 2.68, 2.7, 2.71, 2.71, 2.71, 2.79, 2.8, 2.81, 2.81]}, "next_atom_beyond_those_A": 3.45, "Voronoi_volume_A3": 14.4, "from_the_nearest_Cu_site_A": 0.15, "Bader_charge_e": 1.24}, "emptiest_Cu_site_before_it_was_emptied": {"height_A": 2.2, "neighbours_A": {"Cu": [2.49, 2.51, 2.51, 2.53, 2.53, 2.54, 2.54, 2.54, 2.54, 2.55, 2.57, 2.57]}, "next_atom_beyond_those_A": 3.55, "Voronoi_volume_A3": 11.5}, "nearest_atom_to_that_site_now_A": 2.37, "Ca_to_that_A": 4.35, "over_the_lowest_form_eV": {"r²SCAN": 1.9}}, {"form": "F", "Ca": {"height_A": 1.0, "neighbours_A": {"Cu": [2.51, 2.69, 2.7, 2.71, 2.72, 2.73, 2.74, 2.74, 2.77, 2.79, 2.8]}, "next_atom_beyond_those_A": 3.2, "Voronoi_volume_A3": 14.6, "from_the_nearest_Cu_site_A": 0.24, "Bader_charge_e": 1.25}, "emptiest_Cu_site_before_it_was_emptied": {"height_A": 2.2, "neighbours_A": {"Cu": [2.49, 2.51, 2.51, 2.53, 2.53, 2.54, 2.54, 2.54, 2.54, 2.55, 2.57, 2.57]}, "next_atom_beyond_those_A": 3.55, "Voronoi_volume_A3": 11.5}, "nearest_atom_to_that_site_now_A": 2.19, "Ca_to_that_A": 4.28, "over_the_lowest_form_eV": {"r²SCAN": 1.91}}, {"form": "G", "Ca": {"height_A": 0.95, "neighbours_A": {"Cu": [2.5, 2.68, 2.7, 2.72, 2.73, 2.73, 2.74, 2.78, 2.78, 2.79, 2.83]}, "next_atom_beyond_those_A": 3.13, "Voronoi_volume_A3": 14.7, "from_the_nearest_Cu_site_A": 0.32, "Bader_charge_e": 1.25}, "emptiest_Cu_site_before_it_was_emptied": {"height_A": 0.0, "neighbours_A": {"Cu": [2.53, 2.53, 2.57, 2.57, 2.57, 2.57, 2.57, 2.57, 2.59, 2.59, 2.59, 2.59]}, "next_atom_beyond_those_A": 3.6, "Voronoi_volume_A3": 12.1}, "nearest_atom_to_that_site_now_A": 2.16, "Ca_to_that_A": 4.2, "over_the_lowest_form_eV": {"r²SCAN": 2.03}}], "lowest_form_over_the_lowest_state_of_Ca_here_eV": {"r²SCAN": 0.0, "PBEsol": 0.0, "RPBE": 0.0}, "main_hops": [{"hop": 1, "between_forms": ["one that isn't listed", "one that isn't listed"], "atoms_that_move_A": [["Cu", 2.45]], "Cu_at_the_top": {"height_A": 0.63, "neighbours_A": {"Cu": [2.33, 2.34, 2.36, 2.43, 2.6, 2.67, 2.71], "Ca": [2.86]}, "next_atom_beyond_those_A": 3.16, "Voronoi_volume_A3": 14.7, "Bader_charge_e": -0.05}, "top_over_the_lowest_form_eV": {"r²SCAN": 1.98}}, {"hop": 2, "between_forms": ["G", "one that isn't listed"], "atoms_that_move_A": [["Cu", 2.07], ["Ca", 1.77]], "Ca_at_the_top": {"height_A": 0.95, "neighbours_A": {"Cu": [2.5, 2.68, 2.7, 2.72, 2.73, 2.73, 2.74, 2.78, 2.78, 2.79, 2.83]}, "next_atom_beyond_those_A": 3.13, "Voronoi_volume_A3": 14.7, "Bader_charge_e": 1.25}, "top": "Its higher end, as no barrier was found between the two.", "top_over_the_lowest_form_eV": {"r²SCAN": 2.03}}, {"hop": 3, "between_forms": ["G", "C"], "atoms_that_move_A": [["Cu", 2.3], ["Ca", 1.16]], "Ca_at_the_top": {"height_A": 0.95, "neighbours_A": {"Cu": [2.5, 2.68, 2.7, 2.72, 2.73, 2.73, 2.74, 2.78, 2.78, 2.79, 2.83]}, "next_atom_beyond_those_A": 3.13, "Voronoi_volume_A3": 14.7, "Bader_charge_e": 1.25}, "top": "Its higher end, as no barrier was found between the two.", "top_over_its_two_ends_eV": {"r²SCAN": [0.0, 0.92]}, "top_over_the_lowest_form_eV": {"r²SCAN": 2.03}}, {"hop": 4, "between_forms": ["B", "F"], "atoms_that_move_A": [["Cu", 2.36], ["Ca", 1.47], ["Cu", 1.22], ["Cu", 1.19], ["Cu", 1.14]], "Ca_at_the_top": {"height_A": 1.11, "neighbours_A": {"Cu": [2.59, 2.65, 2.65, 2.72, 2.74, 2.77, 2.77, 2.8, 2.82, 2.83, 2.98, 3.13, 3.16]}, "next_atom_beyond_those_A": 3.41, "Voronoi_volume_A3": 15.0, "Bader_charge_e": 1.26}, "top_over_its_two_ends_eV": {"r²SCAN": [1.15, 0.14]}, "top_over_the_lowest_form_eV": {"r²SCAN": 2.05}}, {"hop": 5, "between_forms": ["E", "one that isn't listed"], "atoms_that_move_A": [["Cu", 2.45]], "Cu_at_the_top": {"height_A": 0.94, "neighbours_A": {"Cu": [2.34, 2.35, 2.38, 2.41]}, "next_atom_beyond_those_A": 2.69, "Voronoi_volume_A3": 14.7, "Bader_charge_e": -0.03}, "top_over_the_lowest_form_eV": {"r²SCAN": 2.12}}, {"hop": 6, "between_forms": ["D", "E"], "atoms_that_move_A": [["Cu", 2.45], ["Cu", 2.41]], "Cu_at_the_top": {"height_A": 2.71, "neighbours_A": {"Cu": [2.32, 2.34, 2.35, 2.39]}, "next_atom_beyond_those_A": 2.67, "Voronoi_volume_A3": 14.4, "Bader_charge_e": -0.03}, "top_over_its_two_ends_eV": {"r²SCAN": [0.3, 0.23]}, "top_over_the_lowest_form_eV": {"r²SCAN": 2.13}}], "lowest_route_along_[1-10]": {"hops_in_a_repeat": 9, "repeat_A": {"[1-10]": 2.53, "[33-2]": 0.0}, "highest_hop": 3, "migration_barrier_eV": {"r²SCAN": 2.03, "PBEsol": 2.06, "RPBE": 1.79}}, "lowest_route_along_[33-2]": {"highest_hop": 6, "migration_barrier_eV": {"r²SCAN": 2.13, "PBEsol": 2.16, "RPBE": 1.85}}}, {"defect": "Ca as an interstitial, or on a site beside an interstitial Cu atom", "not_calculated": "The learned potential put this defect's forms, and any routes that it found, over 1 eV above another's."}], "result": {"in the perfect crystal": {"carried_in_r²SCAN_by": "Ca in place of Cu, with one Cu vacancy", "activation_energy_eV": {"r²SCAN": 1.35, "PBEsol": 1.47, "RPBE": 1.15}}, "along [1-10]": {"carried_in_r²SCAN_by": "Ca in place of Cu, with one Cu vacancy", "activation_energy_eV": {"r²SCAN": 2.03, "PBEsol": 2.06, "RPBE": 1.79}}, "along [33-2]": {"carried_in_r²SCAN_by": "Ca in place of Cu, with one Cu vacancy", "activation_energy_eV": {"r²SCAN": 2.13, "PBEsol": 2.16, "RPBE": 1.85}}, "segregation_energy_eV_negative_if_bound": {"r²SCAN": -1.32, "PBEsol": -1.21, "RPBE": -1.18}, "easiest_top_over_the_lowest_state_in_the_perfect_crystal_eV": {"r²SCAN": 0.71, "PBEsol": 0.85, "RPBE": 0.6}, "easiest_direction_less_the_perfect_crystal_eV": {"r²SCAN": 0.68, "PBEsol": 0.59, "RPBE": 0.63}, "agreement": "The methods agree on the sign. In r²SCAN, PBEsol and RPBE the activation energy is higher along the boundary. They span 0.09 eV, or 13% of the largest.", "with_the_segregation_energy_counted": {"about": "That difference plus the segregation energy is the change in the activation energy of the flux of Ca, while it's dilute and in equilibrium with the perfect crystal. A strongly bound one soon fills its sites, and then gains less.", "easiest_direction_less_the_perfect_crystal_eV": {"r²SCAN": -0.64, "PBEsol": -0.63, "RPBE": -0.55}, "agreement": "The methods agree on the sign. In r²SCAN, PBEsol and RPBE that flux has a lower activation energy along the boundary. They span 0.09 eV, or 14% of the largest."}, "log10_rates": {"about": "The common logarithm of (kT/h) exp(−E/kT), per second, with that activation energy as E. The prefactor is assumed, and entropies and correlation are left out, so it may be off by a few powers of ten.", "at_100_C": {"easiest direction": {"r²SCAN": -14.5, "PBEsol": -14.9, "RPBE": -11.3, "spread": 3.6}, "perfect crystal": {"r²SCAN": -5.3, "PBEsol": -7.0, "RPBE": -2.6, "spread": 4.4}}, "at_400_C": {"easiest direction": {"r²SCAN": -2.1, "PBEsol": -2.3, "RPBE": -0.3, "spread": 2.0}, "perfect crystal": {"r²SCAN": 3.0, "PBEsol": 2.1, "RPBE": 4.5, "spread": 2.4}}}}, "structures": {"of": "Ca in place of Cu, with one Cu vacancy, at the boundary, relaxed in r²SCAN", "cell_A": [[5.0567, -8.3857, 0.0], [5.0567, 8.3857, 0.0], [0.0, 0.0, 24.0057]], "boundary_at_z_A": 12.0, "symbols": "Cu Cu Cu Cu Cu Cu Cu Cu Cu Cu Cu Cu Cu Cu Cu Cu Cu Cu Cu Cu Cu Cu Cu Cu Cu Cu Cu Cu Cu Cu Cu Cu Cu Cu Cu Cu Cu Cu Cu Cu Cu Cu Cu Cu Cu Cu Cu Cu Cu Cu Cu Cu Cu Cu Cu Cu Cu Cu Cu Cu Cu Cu Cu Cu Cu Cu Cu Cu Cu Cu Cu Cu Cu Cu Cu Cu Cu Cu Cu Cu Cu Cu Cu Cu Cu Cu Cu Cu Cu Cu Cu Cu Cu Cu Cu Cu Cu Cu Cu Cu Cu Cu Cu Cu Cu Cu Cu Cu Cu Cu Cu Cu Cu Cu Cu Cu Cu Cu Cu Cu Cu Cu Cu Cu Cu Cu Cu Cu Cu Cu Cu Cu Cu Cu Cu Cu Cu Cu Cu Cu Cu Cu Cu Cu Cu Cu Cu Cu Cu Cu Cu Cu Cu Cu Cu Cu Cu Cu Cu Cu Cu Cu Cu Cu Cu Cu Cu Cu Cu Cu Cu Cu Cu Cu Ca", "lowest_form_A": [[3.16, 2.12, 0.0], [1.9, 0.2, 1.2], [1.9, 0.2, 22.81], [5.69, 2.12, 0.0], [4.42, 0.2, 1.2], [4.42, 0.2, 22.81], [6.95, 6.31, 0.0], [5.69, 4.39, 1.2], [5.69, 4.39, 22.81], [6.95, -2.08, 0.0], [5.69, -4.0, 1.2], [5.69, -4.0, 22.81], [8.22, 2.12, 0.0], [6.95, 0.2, 1.2], [6.95, 0.2, 22.81], [9.48, 6.31, 0.0], [8.22, 4.39, 1.2], [8.22, 4.39, 22.81], [9.48, -2.08, 0.0], [8.22, -4.0, 1.2], [8.22, -4.0, 22.81], [10.75, 2.12, 0.0], [9.48, 0.2, 1.2], [9.48, 0.2, 22.81], [1.9, 2.47, 2.21], [0.64, 0.57, 3.33], [3.16, 2.85, 4.38], [1.9, 0.96, 5.48], [1.91, 3.25, 6.56], [0.66, 1.35, 7.64], [3.16, 3.64, 8.75], [1.92, 1.73, 9.87], [0.48, 1.81, 12.0], [1.92, 1.72, 14.14], [3.16, 3.64, 15.26], [0.66, 1.35, 16.37], [1.91, 3.25, 17.45], [1.9, 0.96, 18.52], [3.16, 2.85, 19.62], [0.64, 0.57, 20.68], [1.9, 2.47, 21.8], [4.42, 2.47, 2.2], [3.16, 0.57, 3.33], [5.69, 2.85, 4.37], [4.43, 0.95, 5.48], [4.42, 3.23, 6.54], [3.16, 1.35, 7.64], [5.71, 3.61, 8.65], [4.42, 1.72, 9.76], [4.52, 3.95, 10.8], [3.36, 1.81, 12.0], [4.52, 3.96, 13.21], [4.43, 1.72, 14.24], [5.71, 3.61, 15.36], [3.16, 1.35, 16.37], [4.42, 3.23, 17.47], [4.43, 0.95, 18.53], [5.69, 2.85, 19.63], [3.16, 0.57, 20.68], [4.42, 2.47, 21.8], [5.69, 6.66, 2.2], [4.43, 4.76, 3.33], [6.96, 7.04, 4.37], [5.69, 5.14, 5.47], [5.7, 7.43, 6.52], [4.42, 5.52, 7.63], [6.97, 7.8, 8.65], [5.71, 5.88, 9.78], [5.73, 8.11, 10.78], [4.42, 6.23, 12.0], [5.73, 8.1, 13.22], [5.71, 5.88, 14.23], [6.97, 7.8, 15.35], [4.42, 5.52, 16.37], [5.7, 7.43, 17.48], [5.69, 5.14, 18.53], [6.96, 7.04, 19.63], [4.43, 4.76, 20.68], [5.69, 6.66, 21.8], [5.69, -1.72, 2.2], [4.43, -3.62, 3.33], [6.96, -1.34, 4.37], [5.7, -3.24, 5.48], [5.7, -0.96, 6.53], [4.45, -2.86, 7.63], [6.97, -0.58, 8.69], [5.71, -2.48, 9.84], [5.65, -0.13, 10.78], [4.47, -2.15, 12.0], [5.65, -0.13, 13.22], [5.71, -2.47, 14.17], [6.97, -0.58, 15.31], [4.45, -2.86, 16.37], [5.71, -0.96, 17.48], [5.7, -3.24, 18.53], [6.96, -1.34, 19.64], [4.43, -3.62, 20.68], [5.69, -1.72, 21.8], [6.95, 2.47, 2.2], [5.69, 0.57, 3.33], [8.23, 2.85, 4.37], [6.96, 0.94, 5.46], [6.96, 3.23, 6.51], [5.7, 1.32, 7.62], [8.23, 3.61, 8.65], [6.97, 1.72, 9.78], [6.97, 3.99, 10.8], [5.76, 2.09, 12.0], [6.97, 3.99, 13.21], [6.97, 1.72, 14.23], [8.23, 3.61, 15.36], [5.7, 1.33, 16.39], [6.96, 3.23, 17.49], [6.96, 0.94, 18.54], [8.23, 2.85, 19.63], [5.69, 0.57, 20.68], [6.95, 2.47, 21.8], [8.22, 6.66, 2.2], [6.96, 4.76, 3.33], [9.49, 7.04, 4.37], [8.23, 5.14, 5.47], [8.23, 7.43, 6.52], [6.97, 5.52, 7.61], [9.49, 7.81, 8.65], [8.24, 5.88, 9.78], [8.22, 8.11, 10.78], [6.98, 6.22, 12.0], [8.22, 8.1, 13.22], [8.24, 5.88, 14.23], [9.49, 7.81, 15.35], [6.97, 5.52, 16.4], [8.23, 7.43, 17.48], [8.23, 5.14, 18.53], [9.49, 7.04, 19.64], [6.96, 4.76, 20.68], [8.22, 6.66, 21.8], [8.22, -1.72, 2.2], [6.96, -3.62, 3.33], [9.48, -1.34, 4.37], [8.22, -3.24, 5.48], [8.22, -0.96, 6.53], [6.97, -2.86, 7.66], [9.51, -0.58, 8.65], [8.23, -2.48, 9.84], [8.3, -0.13, 10.78], [6.97, -1.71, 12.0], [8.3, -0.14, 13.22], [8.23, -2.48, 14.17], [9.51, -0.58, 15.35], [6.97, -2.86, 16.35], [8.22, -0.96, 17.48], [8.22, -3.24, 18.53], [9.48, -1.34, 19.64], [6.96, -3.62, 20.68], [8.22, -1.72, 21.8], [9.48, 2.47, 2.2], [8.22, 0.57, 3.33], [10.76, 2.85, 4.38], [9.49, 0.95, 5.48], [9.5, 3.23, 6.54], [8.23, 1.32, 7.62], [10.78, 3.63, 8.75], [9.52, 1.72, 9.76], [9.43, 3.96, 10.8], [8.19, 2.09, 12.0], [9.43, 3.96, 13.21], [9.52, 1.72, 14.24], [10.79, 3.63, 15.26], [8.23, 1.32, 16.39], [9.5, 3.23, 17.47], [9.49, 0.95, 18.53], [10.76, 2.85, 19.62], [8.22, 0.57, 20.68], [9.48, 2.47, 21.8], [1.92, 4.1, 12.0]], "top_of_the_easiest_route_A": [[3.16, 2.12, 0.0], [1.9, 0.2, 1.2], [1.9, 0.2, 22.81], [5.69, 2.12, 0.0], [4.42, 0.2, 1.2], [4.42, 0.2, 22.81], [6.95, 6.31, 0.0], [5.69, 4.39, 1.2], [5.69, 4.39, 22.81], [6.95, -2.08, 0.0], [5.69, -4.0, 1.2], [5.69, -4.0, 22.81], [8.22, 2.12, 0.0], [6.95, 0.2, 1.2], [6.95, 0.2, 22.81], [9.48, 6.31, 0.0], [8.22, 4.39, 1.2], [8.22, 4.39, 22.81], [9.48, -2.08, 0.0], [8.22, -4.0, 1.2], [8.22, -4.0, 22.81], [10.75, 2.12, 0.0], [9.48, 0.2, 1.2], [9.48, 0.2, 22.81], [1.9, 2.48, 2.2], [0.64, 0.58, 3.32], [3.18, 2.87, 4.36], [1.92, 0.98, 5.44], [1.93, 3.28, 6.5], [0.67, 1.38, 7.59], [3.27, 3.65, 8.61], [1.93, 1.64, 9.75], [0.58, 1.93, 12.06], [1.82, 3.97, 13.54], [1.92, 1.66, 14.22], [3.18, 3.6, 15.44], [0.63, 1.31, 16.41], [1.88, 3.22, 17.52], [1.88, 0.94, 18.56], [3.15, 2.85, 19.65], [0.62, 0.56, 20.69], [1.89, 2.47, 21.81], [4.43, 2.48, 2.19], [3.17, 0.58, 3.32], [5.71, 2.86, 4.34], [4.45, 0.97, 5.45], [4.48, 3.26, 6.48], [3.18, 1.37, 7.58], [5.76, 3.65, 8.64], [4.43, 1.76, 9.75], [4.79, 3.89, 10.89], [3.54, 1.86, 12.05], [4.33, 3.96, 13.24], [4.42, 1.72, 14.31], [5.68, 3.61, 15.35], [3.14, 1.31, 16.43], [4.43, 3.23, 17.52], [4.42, 0.94, 18.56], [5.68, 2.85, 19.66], [3.16, 0.56, 20.69], [4.42, 2.47, 21.81], [5.7, 6.67, 2.2], [4.44, 4.78, 3.32], [6.97, 7.06, 4.35], [5.72, 5.17, 5.44], [5.72, 7.46, 6.5], [4.49, 5.57, 7.59], [6.99, 7.8, 8.63], [5.75, 5.9, 9.78], [5.71, 8.14, 10.8], [4.41, 6.22, 11.99], [5.69, 8.12, 13.22], [5.66, 5.87, 14.21], [6.94, 7.78, 15.35], [4.41, 5.53, 16.39], [5.68, 7.42, 17.5], [5.68, 5.14, 18.55], [6.94, 7.04, 19.65], [4.42, 4.76, 20.68], [5.68, 6.66, 21.81], [5.7, -1.72, 2.2], [4.44, -3.61, 3.32], [6.97, -1.32, 4.37], [5.72, -3.21, 5.46], [5.73, -0.93, 6.52], [4.47, -2.82, 7.6], [6.98, -0.5, 8.68], [5.7, -2.36, 9.77], [5.68, -0.09, 10.81], [4.46, -2.12, 11.98], [5.63, -0.1, 13.21], [5.64, -2.44, 14.2], [6.94, -0.56, 15.32], [4.39, -2.85, 16.39], [5.68, -0.96, 17.48], [5.67, -3.24, 18.54], [6.94, -1.34, 19.63], [4.42, -3.62, 20.69], [5.68, -1.72, 21.81], [6.96, 2.47, 2.19], [5.7, 0.58, 3.32], [8.24, 2.87, 4.34], [6.98, 0.97, 5.46], [6.99, 3.26, 6.49], [5.72, 1.38, 7.61], [8.27, 3.64, 8.62], [6.98, 1.77, 9.79], [7.13, 4.03, 10.78], [6.86, 3.96, 13.16], [6.95, 1.73, 14.22], [8.18, 3.61, 15.32], [5.69, 1.33, 16.41], [6.94, 3.23, 17.5], [6.95, 0.95, 18.55], [8.2, 2.85, 19.66], [5.69, 0.57, 20.69], [6.95, 2.47, 21.82], [8.23, 6.67, 2.19], [6.97, 4.78, 3.31], [9.51, 7.06, 4.36], [8.25, 5.17, 5.45], [8.25, 7.46, 6.5], [7.0, 5.54, 7.58], [9.5, 7.88, 8.64], [8.27, 5.94, 9.75], [8.23, 8.16, 10.8], [6.96, 6.23, 12.0], [8.2, 8.12, 13.22], [8.18, 5.86, 14.2], [9.46, 7.81, 15.35], [6.93, 5.52, 16.4], [8.2, 7.42, 17.5], [8.2, 5.14, 18.55], [9.48, 7.04, 19.64], [6.94, 4.76, 20.69], [8.21, 6.66, 21.81], [8.22, -1.72, 2.2], [6.97, -3.61, 3.32], [9.5, -1.32, 4.36], [8.24, -3.21, 5.46], [8.24, -0.93, 6.52], [7.0, -2.82, 7.65], [9.55, -0.5, 8.64], [8.33, -2.34, 9.72], [8.25, -0.13, 10.8], [6.94, -1.84, 12.06], [8.25, -0.14, 13.22], [8.2, -2.45, 14.2], [9.48, -0.58, 15.34], [6.93, -2.86, 16.37], [8.2, -0.96, 17.47], [8.2, -3.24, 18.53], [9.47, -1.35, 19.64], [6.94, -3.62, 20.68], [8.21, -1.72, 21.81], [9.49, 2.48, 2.19], [8.23, 0.58, 3.32], [10.77, 2.87, 4.36], [9.5, 0.97, 5.45], [9.51, 3.26, 6.49], [8.25, 1.37, 7.61], [10.79, 3.64, 8.63], [9.54, 1.75, 9.8], [9.49, 4.01, 10.77], [8.18, 2.09, 12.01], [9.46, 3.97, 13.18], [9.49, 1.72, 14.24], [10.66, 3.59, 15.45], [8.22, 1.33, 16.39], [9.44, 3.23, 17.52], [9.47, 0.94, 18.55], [10.73, 2.85, 19.65], [8.21, 0.56, 20.69], [9.48, 2.47, 21.81], [2.1, 4.03, 11.05]]}, "run_times": ["search for forms and paths on the learned potential PET-MAD, 13 runs (107 to 176 atoms): 2 to 3,245 s each on 8 vCPUs (AMD EPYC, Intel Xeon).", "search for forms and paths on the learned potential PET-MAD, 2 runs (175 to 177 atoms): 2,655 to 4,656 s each on 16 vCPUs (AMD EPYC, Intel Xeon).", "force constants on the learned potential PET-MAD, from which DFT's optimiser starts, 10 runs (175 to 176 atoms): 45 to 185 s each on 8 vCPUs (AMD EPYC, Intel Xeon).", "r²SCAN relaxations of forms, paths and saddles in the DFT code, 11 runs (175 to 176 atoms): 17 to 99 s each on one H100.", "r²SCAN single point, with a search for lower electronic states, in the DFT code, 17 runs (107 to 176 atoms): 34 to 66 s each on one H100.", "PBEsol stresses of the perfect crystal, for its lattice, in the DFT code (1 atoms): 4 s on 16 vCPUs (AMD EPYC).", "PBEsol single point, with a search for lower electronic states, in the DFT code, 5 runs (175 to 176 atoms): 27 to 42 s each on one H100.", "RPBE stresses of the perfect crystal, for its lattice, in the DFT code (1 atoms): 5 s on 16 vCPUs (AMD EPYC).", "RPBE single point, with a search for lower electronic states, in the DFT code, 5 runs (175 to 176 atoms): 28 to 34 s each on one H100.", "r²SCAN single point, with a search for lower electronic states, in the DFT code, 2 runs (108 to 176 atoms): 371 to 789 s each on 16 vCPUs (AMD EPYC).", "PBEsol single point, with a search for lower electronic states, in the DFT code (176 atoms): 521 s on 16 vCPUs (AMD EPYC).", "RPBE single point, with a search for lower electronic states, in the DFT code (176 atoms): 469 s on 16 vCPUs (AMD EPYC).", "r²SCAN relaxations of forms, paths and saddles in the DFT code, 4 runs (107 to 108 atoms): 221 to 514 s each on 8 vCPUs (AMD EPYC 9755).", "PBEsol single point, with a search for lower electronic states, in the DFT code, 4 runs (107 to 108 atoms): 311 to 878 s each on 8 vCPUs (AMD EPYC, AMD EPYC 9755).", "RPBE single point, with a search for lower electronic states, in the DFT code, 4 runs (107 to 108 atoms): 339 to 673 s each on 8 vCPUs (AMD EPYC, AMD EPYC 9755)."]}